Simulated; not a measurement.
{"material": "amorphous SiO₂/largely crystalline HfO₂ with an oxide layer of Ga", "family": "dipole layers between amorphous silica and largely crystalline hafnia", "design": {"dopant": "Ga", "codopant": null, "share": 50}, "added_cations_1e14_per_cm2": {"Ga": 7.26}, "method": "Learned potentials made this structure. NEP89 quenched the two films, and PET-MAD relaxed them, and then, with every mass set to 25 u, melted the middle of the stack at 5000 K, held it at 3200 K for 4.5 ps, cooled it to 1400 K in 9 ps and then to 100 K, and relaxed it. r²SCAN at 500 eV (PAW, Γ point, dipole correction) then relaxed it for up to 12 steps, towards 0.12 eV/Å. Atoms tagged 0 stayed where the potentials put them, and those tagged 2 moved as one body. The undoped stacks' and crystalline oxides' values were calculated beforehand in the DFT code, with the same PAW files. A threshold shift is the vacuum step of a blank, which is the same stack with a layer of HfO₂, less this stack's.", "check_against_measurements": "This method missed its check: for six elements, differences between mean shifts were 0.32 V off, where 0.25 was allowed and predicting no change gives 0.44. That supports a large change's direction, and not its size. The other quantities are unchecked. No measured shift was compared for Ga.", "limits": "There is no silicon channel, gate metal or fixed charge, and the layer was put at the interface by hand. The potentials have no explicit long-range electrostatics. PET-MAD's energies favour large dipoles more than r²SCAN's do, so it probably exaggerates differences between layers. The slab's free faces can set its gap. The melt's height is fixed by an assumed volume for each oxide, which the added thickness mostly repeats.", "note": "This is one small glass. Its step scatters from glass to glass by 0.6 to 1.2 V, depending on the layer, so only the mean of many is a prediction. A state's shares are as the DFT code divides it among the atoms, and another division would give other shares.", "zero_of_the_shifts": "The blank only adds HfO₂ to HfO₂, which should shift nothing, yet its vacuum step lies 0.26 ± 0.05 V from that of the stack with no layer, for an unknown cause. So the zero of these shifts is unsure by about that much, and those from the blank were mostly more negative than the measured ones.", "threshold_shift_of_all_cells_V": {"mean": 0.137, "standard_error": 0.067, "cells": 128, "mean_from_the_stack_with_no_layer": 0.402}, "r2SCAN": {"vacuum_step_hafnia_less_silica_eV": -1.198, "slab_gap_eV": 4.186, "highest_filled_state_shares": {"Si": 0.0, "O": 0.94, "Hf": 0.01, "Ga": 0.05}, "lowest_empty_state_shares": {"Si": 0.03, "O": 0.55, "Hf": 0.23, "Ga": 0.19}, "threshold_shift_V": 0.237, "largest_force_left_eV_per_angstrom": 0.1, "dopants": {"Ga": {"effective_coordination_number": 3.97, "oxygen_bond_angstrom": 1.845, "share_of_its_oxygens_on_Si": 0.32, "share_of_its_oxygens_on_Hf": 0.45}}, "Si_O_Si_bridges": 42, "oxygens_on_one_Si": 11, "O_O_bonds": 0}, "structure_from_the_learned_potentials": {"cell_angstrom": [10.5, 10.5, 29.0], "elements": "Si O Si O O Si Si O Si O O O O Si O Si O O O O Si O Si O O Si Si Si O O O O Si O O Si O O O Si O O O Si O Si O O O O O O O Si Si O O O O O O O Si Si Si O Si O O Si O O Hf Hf Hf Hf Hf O O O Hf Hf O Hf Hf O O O O O O Hf O O O O O O Hf Hf O Hf O O O O O O Hf O O O Hf O Hf O Hf Hf O O O O O Hf O Hf O O O O O Hf Hf O Hf Hf O O O O O O O O Ga O Ga O Ga O O Ga O Ga Ga O Ga O O O O Ga O O", "tags": "11110010100100000000010111100001010100101010001010110011000111111111001122212222211122112112121211111212111212122212112122121212122112212111212211111111111111111111", "positions_angstrom": [[7.172, 4.806, 9.254], [5.917, 2.263, 12.121], [3.27, 0.775, 11.088], [5.596, 0.881, 16.951], [0.617, 8.298, 5.946], [5.634, 7.336, 8.626], [5.751, 3.962, 11.609], [6.863, 6.361, 9.076], [10.189, 7.705, 11.222], [8.092, 10.269, 8.022], [0.619, 5.64, 6.082], [4.847, 7.667, 9.973], [3.835, 1.949, 5.456], [0.667, 4.243, 6.912], [4.625, 6.351, 7.8], [8.202, 0.136, 6.428], [4.425, 3.103, 7.697], [7.179, 9.641, 5.616], [0.771, 4.534, 8.51], [8.822, 2.155, 8.656], [4.677, 1.736, 8.536], [5.873, 4.11, 10.02], [8.435, 2.931, 7.289], [4.289, 10.146, 11.672], [6.924, 4.761, 12.339], [3.352, 7.499, 10.609], [4.329, 2.547, 13.017], [1.352, 7.004, 6.542], [7.817, 1.752, 6.305], [5.42, 7.312, 5.454], [9.778, 3.491, 6.59], [10.452, 9.053, 10.332], [3.579, 0.453, 6.098], [8.462, 2.69, 12.141], [2.006, 3.444, 6.479], [4.708, 8.932, 12.754], [9.753, 10.49, 5.947], [1.272, 7.04, 8.175], [2.515, 8.636, 9.811], [5.799, 8.831, 6.02], [3.646, 7.769, 12.201], [2.869, 7.014, 5.993], [3.105, 1.708, 12.436], [7.788, 0.97, 9.071], [6.238, 1.427, 8.859], [0.658, 9.84, 6.444], [8.433, 4.558, 10.246], [2.009, 0.063, 5.889], [10.446, 6.384, 10.288], [0.725, 9.852, 8.053], [7.818, 0.659, 10.645], [7.595, 0.278, 13.147], [3.978, 0.544, 7.677], [3.627, 3.347, 6.301], [0.258, 6.03, 16.653], [1.827, 0.423, 10.426], [5.976, 8.555, 7.613], [4.214, 4.76, 5.702], [7.401, 4.099, 7.812], [0.786, 7.653, 12.406], [8.682, 7.824, 11.715], [3.984, 1.744, 9.995], [8.439, 4.312, 11.854], [1.166, 5.93, 9.347], [7.491, 1.406, 12.053], [4.323, 4.042, 12.338], [1.253, 9.621, 9.595], [9.536, 5.022, 12.736], [4.566, 9.791, 5.538], [4.319, 6.324, 6.198], [0.089, 6.268, 15.075], [2.57, 6.085, 10.219], [6.837, 4.414, 22.014], [9.424, 2.661, 23.113], [4.174, 9.663, 23.105], [2.626, 4.399, 18.212], [9.426, 9.661, 23.11], [8.278, 0.914, 23.538], [5.428, 6.162, 21.529], [2.706, 6.163, 21.725], [1.59, 4.414, 22.016], [5.29, 6.074, 19.445], [4.401, 9.024, 17.482], [10.341, 2.543, 19.403], [9.424, 6.16, 23.112], [5.468, 4.417, 23.489], [9.284, 7.858, 19.64], [1.338, 4.527, 19.803], [0.218, 7.916, 23.478], [6.742, 6.007, 17.957], [0.162, 0.575, 15.853], [1.591, 7.914, 22.009], [4.071, 7.968, 19.799], [8.276, 4.414, 23.54], [1.654, 9.718, 17.973], [0.217, 4.409, 23.486], [9.332, 4.403, 19.329], [1.219, 0.875, 19.911], [2.842, 7.951, 18.283], [5.803, 9.559, 16.014], [3.694, 6.118, 17.921], [6.84, 7.909, 22.01], [4.004, 4.371, 19.748], [2.703, 2.666, 21.729], [6.512, 1.028, 19.823], [9.282, 8.83, 14.279], [4.036, 3.117, 17.597], [0.179, 2.656, 21.53], [5.273, 2.764, 19.406], [7.958, 6.16, 21.719], [6.564, 7.814, 19.812], [5.425, 2.672, 21.529], [6.841, 0.914, 22.011], [2.703, 9.665, 21.717], [10.46, 9.576, 19.313], [5.467, 0.915, 23.477], [7.614, 1.102, 17.871], [5.298, 9.687, 19.406], [8.277, 7.907, 23.538], [9.254, 2.534, 17.499], [7.953, 2.666, 21.724], [3.027, 7.918, 23.536], [9.242, 0.785, 19.294], [4.174, 2.665, 23.115], [1.359, 7.913, 19.891], [1.588, 0.914, 22.011], [9.474, 9.117, 17.486], [3.027, 0.912, 23.536], [1.138, 6.872, 17.726], [0.176, 9.665, 21.525], [5.468, 7.914, 23.482], [7.819, 7.819, 18.032], [8.05, 4.44, 17.612], [3.027, 4.417, 23.546], [4.176, 6.164, 23.115], [10.44, 6.21, 19.486], [5.426, 9.66, 21.522], [9.346, 6.232, 17.513], [2.862, 0.925, 16.459], [6.5, 4.413, 19.958], [0.183, 6.159, 21.532], [4.024, 0.89, 19.348], [0.217, 0.909, 23.484], [7.95, 9.661, 21.728], [7.899, 8.94, 12.884], [6.726, 2.926, 17.922], [9.76, 4.522, 14.449], [6.921, 9.656, 18.205], [9.221, 9.873, 15.782], [8.45, 4.473, 15.726], [7.707, 0.322, 15.984], [1.715, 10.112, 15.99], [1.354, 2.447, 17.971], [0.236, 2.434, 16.293], [0.411, 7.891, 14.116], [4.66, 9.456, 14.329], [4.36, 1.956, 16.215], [7.084, 8.106, 16.163], [0.933, 4.594, 16.914], [0.381, 3.15, 14.684], [1.678, 8.521, 15.255], [2.461, 0.933, 18.41], [6.202, 8.386, 12.607], [4.622, 2.524, 14.55]]}, "structure_after_r2SCAN": {"cell_angstrom": [10.5, 10.5, 29.0], "elements": "Si O Si O O Si Si O Si O O O O Si O Si O O O O Si O Si O O Si Si Si O O O O Si O O Si O O O Si O O O Si O Si O O O O O O O Si Si O O O O O O O Si Si Si O Si O O Si O O Hf Hf Hf Hf Hf O O O Hf Hf O Hf Hf O O O O O O Hf O O O O O O Hf Hf O Hf O O O O O O Hf O O O Hf O Hf O Hf Hf O O O O O Hf O Hf O O O O O Hf Hf O Hf Hf O O O O O O O O Ga O Ga O Ga O O Ga O Ga Ga O Ga O O O O Ga O O", "tags": "11110010100100000000010111100001010100101010001010110011000111111111001122212222211122112112121211111212111212122212112122121212122112212111212211111111111111111111", "positions_angstrom": [[7.118, 4.793, 9.244], [5.802, 2.242, 12.129], [3.185, 0.794, 11.037], [4.954, 0.76, 16.973], [0.617, 8.298, 5.946], [5.634, 7.336, 8.626], [5.65, 3.931, 11.588], [6.863, 6.361, 9.076], [10.034, 7.713, 11.182], [8.092, 10.269, 8.022], [0.619, 5.64, 6.082], [4.801, 7.661, 9.955], [3.835, 1.949, 5.456], [0.667, 4.243, 6.912], [4.625, 6.351, 7.8], [8.202, 0.136, 6.428], [4.425, 3.103, 7.697], [7.179, 9.641, 5.616], [0.771, 4.534, 8.51], [8.822, 2.155, 8.656], [4.677, 1.736, 8.536], [5.804, 4.101, 9.999], [8.435, 2.931, 7.289], [4.173, 10.138, 11.601], [6.826, 4.734, 12.302], [3.288, 7.483, 10.552], [4.188, 2.542, 13.011], [1.352, 7.004, 6.542], [7.817, 1.752, 6.305], [5.42, 7.312, 5.454], [9.778, 3.491, 6.59], [10.387, 9.058, 10.323], [3.579, 0.453, 6.098], [8.342, 2.662, 12.148], [2.006, 3.444, 6.479], [4.48, 8.93, 12.708], [9.753, 10.49, 5.947], [1.272, 7.04, 8.175], [2.46, 8.636, 9.782], [5.799, 8.831, 6.02], [3.471, 7.749, 12.147], [2.869, 7.014, 5.993], [2.984, 1.713, 12.379], [7.788, 0.97, 9.071], [6.238, 1.427, 8.859], [0.658, 9.84, 6.444], [8.374, 4.513, 10.223], [2.009, 0.063, 5.889], [10.374, 6.403, 10.253], [0.725, 9.852, 8.053], [7.778, 0.644, 10.642], [7.444, 0.23, 13.118], [3.978, 0.544, 7.677], [3.627, 3.347, 6.301], [-0.398, 5.956, 16.63], [1.748, 0.441, 10.382], [5.976, 8.555, 7.613], [4.214, 4.76, 5.702], [7.401, 4.099, 7.812], [0.527, 7.662, 12.453], [8.491, 7.842, 11.579], [3.951, 1.756, 9.978], [8.338, 4.273, 11.82], [1.112, 5.933, 9.339], [7.385, 1.373, 12.044], [4.231, 4.034, 12.331], [1.195, 9.615, 9.592], [9.412, 4.996, 12.71], [4.566, 9.791, 5.538], [4.319, 6.324, 6.198], [-0.441, 6.182, 15.049], [2.515, 6.066, 10.204], [6.099, 4.31, 21.947], [8.687, 2.557, 23.046], [3.436, 9.559, 23.038], [1.963, 4.264, 18.173], [8.689, 9.556, 23.043], [7.54, 0.81, 23.471], [4.69, 6.058, 21.462], [1.968, 6.059, 21.658], [0.853, 4.31, 21.949], [4.596, 5.963, 19.369], [3.768, 8.897, 17.402], [9.667, 2.464, 19.34], [8.686, 6.056, 23.045], [4.73, 4.313, 23.422], [8.593, 7.739, 19.596], [0.625, 4.402, 19.752], [-0.52, 7.812, 23.412], [6.073, 5.873, 17.886], [-0.452, 0.438, 15.802], [0.853, 7.81, 21.942], [3.362, 7.899, 19.726], [7.538, 4.31, 23.473], [1.007, 9.649, 17.92], [-0.521, 4.305, 23.419], [8.628, 4.299, 19.22], [0.532, 0.781, 19.849], [2.173, 7.856, 18.185], [5.243, 9.457, 15.99], [2.997, 6.005, 17.89], [6.102, 7.805, 21.943], [3.294, 4.233, 19.703], [1.966, 2.562, 21.662], [5.831, 0.928, 19.757], [8.876, 8.683, 14.283], [3.406, 3.036, 17.513], [-0.559, 2.552, 21.463], [4.614, 2.658, 19.328], [7.22, 6.056, 21.652], [5.852, 7.689, 19.74], [4.687, 2.568, 21.462], [6.103, 0.81, 21.944], [1.966, 9.56, 21.65], [9.79, 9.469, 19.263], [4.729, 0.811, 23.41], [6.973, 0.988, 17.834], [4.606, 9.586, 19.322], [7.54, 7.803, 23.471], [8.616, 2.412, 17.413], [7.215, 2.561, 21.657], [2.289, 7.813, 23.469], [8.572, 0.695, 19.246], [3.436, 2.561, 23.048], [0.666, 7.824, 19.831], [0.85, 0.809, 21.944], [8.823, 9.014, 17.46], [2.289, 0.808, 23.469], [0.433, 6.841, 17.686], [-0.562, 9.561, 21.458], [4.73, 7.81, 23.414], [7.148, 7.689, 17.996], [7.414, 4.328, 17.469], [2.289, 4.313, 23.479], [3.438, 6.06, 23.048], [9.752, 6.106, 19.425], [4.689, 9.555, 21.455], [8.664, 6.14, 17.436], [2.239, 0.875, 16.379], [5.784, 4.313, 19.894], [-0.555, 6.055, 21.465], [3.347, 0.793, 19.29], [-0.52, 0.805, 23.417], [7.212, 9.557, 21.661], [7.674, 8.882, 12.805], [6.104, 2.827, 17.865], [9.343, 4.433, 14.426], [6.273, 9.536, 18.166], [8.607, 9.739, 15.748], [7.927, 4.362, 15.596], [7.085, 0.194, 15.939], [1.126, 10.022, 15.958], [0.71, 2.35, 17.92], [-0.379, 2.276, 16.25], [0.019, 7.775, 14.136], [4.243, 9.463, 14.243], [3.773, 1.855, 16.158], [6.51, 7.995, 16.109], [0.252, 4.524, 16.929], [-0.102, 3.013, 14.676], [1.245, 8.386, 15.332], [1.796, 0.845, 18.36], [5.971, 8.373, 12.656], [4.342, 2.482, 14.567]]}, "run_times": ["melt and quench of 2 cells with the learned potential PET-MAD, 64 runs (164 atoms): 2,658 to 6,344 s each on 4 vCPUs (AMD EPYC, Intel Xeon).", "r²SCAN relaxation, 128 runs (164 atoms): 89 to 1,094 s each on 16 vCPUs (AMD EPYC, Intel Xeon).", "HSE06 single point, 4 runs (164 atoms): 358 to 728 s each on 16 vCPUs (AMD EPYC, Intel Xeon)."]}